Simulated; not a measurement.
{"formula": "Y4N2Te2S", "space_group": "C2/m", "property": "Seebeck coefficient against doping and temperature", "of": {"carriers": "holes"}, "method": {"name": "Boltzmann equation at a constant relaxation time, on HSE06's bands with spin–orbit coupling, as our own script fitted them to its levels and r²SCAN's", "program": "The DFT code and BoltzTraP2 26.3.1", "known_error": "In our only tests with gaps over 1 eV in r²SCAN, on three oxides and TiCoSb, whose gaps reach 2.2 eV, it fell short of all 14 measured coefficients, typically by a third."}, "notes": ["BoltzTraP2 interpolated the bands from 449 k-points that symmetry leaves distinct, and misses further points near the edges by about 1 meV.", "Each mass is that of one parabolic band with as many holes and the same conductivity or Seebeck coefficient.", "While one sign of carrier conducts, the coefficient depends on how the relaxation time changes with energy, and not on its length. The second set of values has scattering in proportion to the density of states, which in doped crystals missed measurements by more, nearly always falling short, and sometimes had the wrong sign.", "The highest power factor is sought among the dopings of 10¹⁷ to 10²¹ per cm³ that give the coefficient the carriers' own sign, and leave the Fermi level within 0.5 eV of the gap.", "Doping only moves the Fermi level in the static crystal's bands, which is crude at 10²¹ per cm³. Phonon drag and polarons are left out, and whether the crystal can be so doped or so heated isn't calculated."], "caution": "Some of these results are doubtful; see the notes after them.", "values": {"net_doping_per_cm3": [1e+18, 1e+19, 1e+20, 1e+21], "seebeck_coefficient_microvolt_per_K": {"300 K": [476, 284, 114, 35], "600 K": [569, 372, 184, 70], "900 K": [632, 434, 243, 105]}, "seebeck_coefficient_with_scattering_by_density_of_states_microvolt_per_K": {"300 K": [395, 207, 77, -37], "600 K": [503, 308, 128, -19], "900 K": [560, 363, 172, 12]}, "seebeck_coefficient_by_axis_microvolt_per_K": {"best conducting": {"300 K": [479, 286, 116, 17], "600 K": [566, 369, 178, 43], "900 K": [618, 421, 228, 75]}, "second": {"300 K": [469, 276, 108, 115], "600 K": [557, 360, 171, 178], "900 K": [610, 412, 220, 206]}, "third": {"300 K": [443, 251, 118, 18], "600 K": [680, 488, 334, 33], "900 K": [801, 603, 410, 60]}}, "conductivity_over_relaxation_time_1e18_per_ohm_m_s": {"300 K": [0.064, 0.63, 5.7, 28], "600 K": [0.052, 0.52, 4.8, 26], "900 K": [0.041, 0.41, 3.8, 24]}, "conductivity_over_relaxation_time_by_axis_1e18_per_ohm_m_s": {"best conducting": {"300 K": [0.15, 1.5, 14, 57], "600 K": [0.12, 1.2, 11, 52], "900 K": [0.093, 0.92, 8.5, 46]}, "second": {"300 K": [0.036, 0.36, 3.0, 15], "600 K": [0.028, 0.27, 2.4, 16], "900 K": [0.02, 0.2, 1.8, 17]}, "third": {"300 K": [0.0064, 0.06, 0.4, 11], "600 K": [0.0061, 0.061, 0.64, 10], "900 K": [0.0098, 0.098, 1.1, 8.9]}}, "undoped_seebeck_coefficient_microvolt_per_K": {"900 K": 121}, "undoped_seebeck_coefficient_with_scattering_by_density_of_states_microvolt_per_K": {"900 K": 350}, "undoped_seebeck_coefficient_by_axis_microvolt_per_K": {"best conducting": {"900 K": 71}, "second": {"900 K": 198}, "third": {"900 K": 562}}, "undoped_conductivity_over_relaxation_time_1e18_per_ohm_m_s": {"900 K": 0.00084}, "undoped_conductivity_over_relaxation_time_by_axis_1e18_per_ohm_m_s": {"best conducting": {"900 K": 0.002}, "second": {"900 K": 0.00038}, "third": {"900 K": 0.00016}}, "undoped_carriers_of_each_sign_per_cm3": {"900 K": 1.2e+16}, "fermi_level_below_the_valence_band_top_eV": {"300 K": [-0.07, -0.01, 0.08, 0.3], "600 K": [-0.21, -0.09, 0.04, 0.27], "900 K": [-0.38, -0.2, -0.01, 0.24]}, "conductivity_mass_in_electron_masses": {"300 K": [0.44, 0.44, 0.5, 1.0], "600 K": [0.54, 0.54, 0.59, 1.1], "900 K": [0.69, 0.69, 0.74, 1.2]}, "seebeck_mass_in_electron_masses": {"300 K": [0.88, 0.89, 0.91, 1.2], "600 K": [0.9, 0.9, 0.9, 1.2], "900 K": [0.97, 0.98, 0.99, 1.3]}, "highest_power_factor_over_relaxation_time_1e10_W_per_m_K2_s": {"300 K": 7.9, "600 K": 16, "900 K": 27}, "doping_at_that_power_factor_per_cm3": {"300 K": 6e+19, "600 K": 1e+20, "900 K": 4e+20}, "seebeck_coefficient_at_that_power_factor_microvolt_per_K": {"300 K": 151, "600 K": 164, "900 K": 147}, "gap_of_these_bands_eV": 1.51}, "structure": {"cell": {"a": 13.88, "b": 4.023, "c": 10.491, "beta": 131.75}, "sites": [["Y", "4i", 0.2406, 0, 0.3623], ["Y", "4i", 0.4493, 0, 0.1405], ["N", "4i", 0.3482, 0, 0.6412], ["Te", "4i", 0.1548, 0, 0.7596], ["S", "2a", 0, 0, 0]], "relaxed_in": "r²SCAN", "starting_structure": "a calculated one, made by putting other elements into a structure from the Materials Project or the Crystallography Open Database and relaxing it with the learned potential PET-OMat"}, "ground_state": {"method": "r²SCAN", "program": "dft", "energy_above_hull_meV_per_atom": 2, "magnetic_order": "none"}, "notes_on_the_results": {"notes": ["The bands are r²SCAN's, corrected by a fit to HSE06's own levels at 44 k-points. Near the edges the fit misses a point that is left out of it by about 2 meV, on average.", "The bands have a gap of 1.51 eV, against a gap of 1.12 eV in r²SCAN with spin–orbit coupling.", "Within 0.3 eV of their top, the valence bands have maxima at the zone-boundary point k = (0, 0, 0.5) (one valley) and at Γ (one valley, 0.04 eV lower). Here k is in the reciprocal axes of the conventional cell. Valleys with a barrier of under 15 meV between them count as one.", "The undoped values hang on the gap, and the coefficient above all on the assumption that electrons and holes have the same relaxation time. At 900 K they hold only for a perfect crystal, since a real one's defects can outnumber so few carriers. At 300 and 600 K the gap is too wide for the sums to give them.", "The values without an axis are for grains of all orientations side by side. In so low a symmetry the axes are the conductivity's principal ones, which are found anew at each doping and temperature. It can conduct under 5% as well along the third as it does at best, so the coefficient there is of little use.", "The remaining notes are on the crystal's structure and ground state.", "Without spin–orbit coupling, a narrow gap in r²SCAN of a compound of Sb, Te, Hg or Tl can be too wide as well as too narrow."]}, "run_times": {"this_property": ["r²SCAN+SOC single point with band energies, 8 runs (9 atoms, 48 k-points): from 7 s (bands at 3 k-points) to 25 s (bands at 122 k-points) on 16 vCPUs (AMD EPYC), summing to 2.3 min.", "Gaussian-process model of a hybrid's correction to the bands, 3 runs: 1 s each on 4 vCPUs (Intel Xeon), summing to 3 s.", "HSE06+SOC single point with band energies, 2 runs (9 atoms, 24 k-points, light settings): 72 s (bands at 14 k-points) and 90 s (bands at 18 k-points) on 16 vCPUs (AMD EPYC).", "BoltzTraP2, band interpolation and Boltzmann transport (9 atoms, 5 bands, 449 irreducible k-points): 4 s on 4 vCPUs (Intel Xeon).", "BoltzTraP2, band interpolation and search for valleys (9 atoms, 5 bands, 449 irreducible k-points): 3 s on 4 vCPUs (Intel Xeon).", "Together these used 81 vCPU-minutes."]}}